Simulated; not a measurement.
{"property": "capture of carriers at a defect's level", "host": "rutile GeO₂", "formula": "GeO2", "space_group": "P4_2/mnm", "defect": "Hg on a site of Ge", "symbol": "Hg_Ge", "level": "(0/-1)", "series": ["Capture at the levels of Hg_Ge in rutile GeO₂", "Capture at the (0/-1) level of Hg_Ge in rutile GeO₂, alone and with a neighbouring defect", "Capture at the (0/-1) level of defects on a site of Ge in rutile GeO₂", "Capture at the (0/-1) level of Hg on a cation's site, in several hosts"], "method": "Every value is calculated by DFT, and not measured, in our plane-wave PAW DFT code. Each is under its method's name: the screened hybrid HSE06; DD-r²SCAN, which is r²SCAN with a share of 1/ε∞ = 0.249 of unscreened exact exchange; the middle-range hybrid HISS; or plain r²SCAN, whose gap is too narrow. The cell has 144 sites, on r²SCAN's lattice, with one mean-value k-point and smooth cutoffs centred on 510 eV (HSE06 and HISS) and 540 eV (DD-r²SCAN and r²SCAN). Each charge's start came from a search of many sites, shapes and spins in r²SCAN and HSE06. HSE06 relaxed those starts. To find two states that a downhill path joins, one charge's structure is then given the other charge and relaxed. Each method relaxed both states at those spins, and followed each along the line through the minima, with closed shells kept unpolarised. Lower electronic states were searched for at both minima's structures, and not at the other points. The points take a looser SCF tolerance than the default, which moved a test's energy by under 0.2 meV. Where the carrier leaves its orbital on the defect, the difference of the two curves is extended as a straight line. Levels have Kumagai and Oba's correction (Phys. Rev. B 89, 195205), and count from that method's own band edges. The ions beyond the cell are added, as a second vibration that a point charge displaces, to the relaxation energies, Huang–Rhys factors, light, barriers and cross-sections. Cross-sections follow Alkauskas, Yan and Van de Walle (Phys. Rev. B 90, 075202), on each method's anharmonic curves. All take HSE06's electron–phonon coupling with the bands within 26 meV of the edge, uncorrected for the cell's charge, and a point charge's Sommerfeld factor at HSE06's harmonic mean mass. That analysis is by our own code. There is no spin–orbit coupling, dispersion term, vibrational entropy or narrowing of the gap by vibrations.", "lab_check": {"result": "This kind missed most of the marks that were set before it was compared with measurements. Only its levels passed. The figures are HSE06's, mostly for Si, Ge and GaN, and no gate oxide or silicon nitride was checked.", "levels": "Passed in HSE06 and DD-r²SCAN, and missed in the other two. 55 of 57 were found, and missed by 0.13 eV on average (10% of the gap), and by up to 0.67. DD-r²SCAN's missed by 0.13, HISS's by 0.18 and r²SCAN's by 0.28. Differences within a host missed by 0.14 eV, which is 90% of their mean size, though those over 0.2 eV had the right sign in 93% of pairs. The only three in oxides (Ga₂O₃ and ZnO) were all about 0.4 eV too shallow (34 to 71% of their depth). HSE06's gaps of GaN and AlN are 8% too narrow, and the other hybrids' 5 to 16% too wide. Oxides' gaps may be further off.", "relaxation_energies": "Missed. 20 were too large by 0.17 eV on average (53% of the measured mean), as an offset and not a factor, and the other hybrids' were larger still. In GaN about 0.07 eV of that comes from how the measured ones are defined. Changes within a host were good to 28%, and those over 0.1 eV had the right sign in 96% of pairs. Ten phonon energies were 37% too low, largely as they leave out the ions beyond the cell.", "light": "Missed. All 16 energies were too low, by 0.45 eV on average (17%; DD-r²SCAN's missed by 12% and HISS's by 11%) and by up to 1.3 in ZnO, though changes over 0.2 eV within a host all had the right sign. Ten widths in GaN were within 11% on average, but their order was unreliable.", "cross_sections": "Missed badly. 30 of 44 got a value. The 16 that release under three times their relaxation energy were off by a median factor of 10, and by up to 10⁵. The other 14 were off by a median factor of about 6,000, and by up to 10¹⁰ or more, nearly all too low, as were all 7 at attractive centres.", "barriers": "Missed. The cross-sections' own had a value for only 11, which missed by 0.02 eV on average, or as much as their size. Of the 16 classical barriers on the curves, 8 were under 0.1 eV, and the rest were 0.12 to 2.3 eV. So a high barrier or a small cross-section here doesn't show that the real capture is slow."}, "known_error": "A random sample, of 69 levels of 25 defects, was repeated in HSE06 in a cell about twice as large, at one k-point. In gaps over 2 eV the levels moved by 0.3% of the gap on average, the relaxation energies by 1.5% of their mean and the barriers by 5% of theirs. In narrower gaps those were 1.3%, 7% and 27%, the last mostly in a few cases. Cross-sections typically moved under twofold, but at worst by over 10⁵ (in Ge). By the later, fuller set of those repeats, about one in nine distances between the minima, and one in seven Huang–Rhys factors, moved by 10% or more. Searching 26 crossings in all coordinates changed their barriers by about 20% of their mean, and lowered 5 by over 0.1 eV. In a small cell, VASP's HSE06 repeated 172 sums of the two relaxation energies to 0.3% of their mean in the wider gaps, and to 0.5% in the narrower. In one more it ended in another electronic state, and was 55% higher. A barrier that rests on an extended curve is rough. Searching 47 defects again, with three times the random moves, found a state that was over 0.1 eV lower at 5 of their 154 stable charges (3%), all in oxides.", "definitions": "Q is the mass-weighted distance along the straight line from the higher charge's minimum (x = 0) to the lower's (x = 1). A charge's relaxation energy is its energy at the other's structure above its own minimum. Its phonon energy is from the cell's curvature along Q about that minimum, and its Huang–Rhys factor counts the phonons in its relaxation. A barrier on the curves is the least classical energy at which the two states meet, with the carrier at its band's edge. Tunnelling or a crossing off the line can make a real activation energy far lower, and a repulsive centre's field adds to it. Marcus's is (released − λ)²/4λ, for the mean relaxation energy λ, where the two are within twofold. A capture is inverted if it releases more than the final charge's relaxation energy. Light's energies are vertical ones, between the level and that band's edge. They're given where they lie in the gap and both charges keep the carrier on the defect, and don't show that it glows. A width is at half height, for a Gaussian. It takes one vibration along the line for all those in the cell, and so is narrower than they would give wherever soft and stiff ones both take part. A cross-section is for direct capture by many phonons alone, into one final structure, and is the coefficient over √(3kT/m), with the density-of-states mass. It leaves out capture through excited or hydrogen-like states, other vibrations, Auger capture and light, so a real one can be far larger. The carrier is taken to be in its band, though many oxides trap holes by themselves. A host's atom between the sites, with an empty site beside it, has sometimes just swung aside by about 1 Å, with its bonds whole. A small v is a vacancy.", "band_gap_eV": {"HSE06": 3.77, "DD-r²SCAN": 5.0, "HISS": 5.04, "r²SCAN": 2.5}, "level_above_valence_band_eV": {"HSE06": 1.67, "DD-r²SCAN": 2.2, "HISS": 2.12, "r²SCAN": 1.03}, "distance_between_the_minima_u½Å": {"HSE06": 1.02, "DD-r²SCAN": 1.06, "HISS": 1.1, "r²SCAN": 0.95}, "longest_move_of_an_atom_Å": {"HSE06": 0.1, "DD-r²SCAN": 0.1, "HISS": 0.11, "r²SCAN": 0.09}, "part_of_each_relaxation_energy_from_ions_beyond_the_cell_eV": 0.32, "states": [{"charge": 0, "net_spin_μB": 2, "structure_in_HSE06": "One Hg lies on a 6-fold site of Ge, with 6 O at 2.05 to 2.07 Å.", "relaxation_energy_eV": {"HSE06": 0.81, "DD-r²SCAN": 0.85, "HISS": 0.9, "r²SCAN": 0.72}, "phonon_energy_meV": {"HSE06": 62, "DD-r²SCAN": 63, "HISS": 63, "r²SCAN": 61}, "Huang_Rhys_factor": {"HSE06": 11.0, "DD-r²SCAN": 12.0, "HISS": 13.0, "r²SCAN": 10.0}}, {"charge": -1, "net_spin_μB": 1, "structure_in_HSE06": "One Hg lies on a 6-fold site of Ge, with 6 O at 2.08 to 2.15 Å.", "relaxation_energy_eV": {"HSE06": 0.86, "DD-r²SCAN": 0.91, "HISS": 0.96, "r²SCAN": 0.77}, "phonon_energy_meV": {"HSE06": 66, "DD-r²SCAN": 67, "HISS": 67, "r²SCAN": 65}, "Huang_Rhys_factor": {"HSE06": 12.0, "DD-r²SCAN": 12.0, "HISS": 13.0, "r²SCAN": 10.0}}], "electron_capture": {"reaction": "Hg_Ge(0) + e⁻ → Hg_Ge(-1)", "centre": "neutral", "energy_released_eV": {"HSE06": 2.11, "DD-r²SCAN": 2.8, "HISS": 2.92, "r²SCAN": 1.48}, "barrier_rests_on_an_extended_curve_in": "HSE06, DD-r²SCAN, HISS and r²SCAN", "Marcus's_barrier_eV": {"HSE06": 0.49, "DD-r²SCAN": 1.05, "HISS": 1.07, "r²SCAN": 0.18}, "emitted_light_eV": {"HSE06": 1.25, "DD-r²SCAN": 1.89, "HISS": 1.96, "r²SCAN": 0.7}, "its_width_at_0_K_eV": {"HSE06": 0.6, "DD-r²SCAN": 0.62, "HISS": 0.64}, "absorbed_light_that_frees_the_carrier_eV": {"HSE06": 2.91, "DD-r²SCAN": 3.65, "HISS": 3.82, "r²SCAN": 2.2}, "direct_multiphonon_cross_section_at_300_K_cm²": {"HSE06": 8.6e-21, "DD-r²SCAN": 5.2e-24, "HISS": 3.9e-24, "r²SCAN": 7.7e-19}, "its_range_among_the_hybrids_in_decades": 3.3, "in_HSE06": {"coupling_eV_per_u½Å": 0.0036, "coupling_taken_at": "Hg_Ge(-1)", "Sommerfeld_factor_at_300_K": 1.0, "coefficient_at_300_K_cm³_per_s": 1.9e-13, "cross_section_cm²": {"150 K": 6.9e-21, "450 K": 1.7e-20}, "its_activation_energy_near_300_K_eV": 0.03}}, "hole_capture": {"reaction": "Hg_Ge(-1) + h⁺ → Hg_Ge(0)", "centre": "attractive", "energy_released_eV": {"HSE06": 1.67, "DD-r²SCAN": 2.2, "HISS": 2.12, "r²SCAN": 1.03}, "barrier_on_the_curves_eV": {"r²SCAN": 0.03}, "Marcus's_barrier_eV": {"HSE06": 0.21, "DD-r²SCAN": 0.49, "HISS": 0.38, "r²SCAN": 0.03}, "emitted_light_eV": {"HSE06": 0.86, "DD-r²SCAN": 1.35, "HISS": 1.22, "r²SCAN": 0.3}, "its_width_at_0_K_eV": {"HSE06": 0.56, "DD-r²SCAN": 0.58, "HISS": 0.59}, "absorbed_light_that_frees_the_carrier_eV": {"HSE06": 2.52, "DD-r²SCAN": 3.11, "HISS": 3.08, "r²SCAN": 1.8}, "doubts_on_the_cross_section": "The coupling along the line is very weak, as it is where symmetry forbids it, so other vibrations, or a band just past the edge, may carry the capture. An attractive centre often captures much faster through its hydrogen-like states.", "direct_multiphonon_cross_section_at_300_K_cm²": {"HSE06": 3e-23, "DD-r²SCAN": "under 1e-24", "HISS": 1.2e-24, "r²SCAN": 1e-21}, "in_HSE06": {"coupling_eV_per_u½Å": 0.0, "coupling_taken_at": "Hg_Ge(0)", "Sommerfeld_factor_at_300_K": 14.0, "coefficient_at_300_K_cm³_per_s": 3.1e-16, "cross_section_cm²": {"150 K": 4.5e-23, "450 K": 3.3e-23}, "its_activation_energy_near_300_K_eV": 0.0}}, "agreement_between_methods": {"the_level_lies": {"in the gap's lower half": "HSE06, DD-r²SCAN, HISS and r²SCAN"}, "the_lower_barrier_on_the_curves_is": {"the hole's": "HSE06, DD-r²SCAN, HISS and r²SCAN"}, "the_electron's_capture_is": {"inverted": "HSE06, DD-r²SCAN, HISS and r²SCAN"}, "the_hole's_capture_is": {"inverted": "HSE06, DD-r²SCAN, HISS and r²SCAN"}, "range_of_λ_among_the_hybrids_as_percent_of_its_mean": 11}, "atoms_in_HSE06": {"orbital_that_takes_the_carrier": "By Löwdin's projections at x = 0.5 and one k-point, which can make like atoms differ, it has 26% on Hg1 (mostly d), 19% on O1 (mostly p), 19% on O2 (mostly p), 5% on O6 (mostly p), 5% on O5 (mostly p) and 5% on O3 (mostly p), and 4% on the half of the atoms that is furthest from the defect.", "bonds_and_near_distances_that_change_most_Å_from_0_to_-1": ["O2–Hg1 2.052 → 2.151", "O1–Hg1 2.052 → 2.151", "O7–Ge3 1.870 → 1.803", "O8–Ge3 1.870 → 1.803", "O1–Ge1 1.838 → 1.776", "Ge2–O2 1.838 → 1.776"], "columns": "atom | place at x = 0, in Å from the defect's middle | move to x = 1, in Å | moments at x = 0 and 1, in μB | Bader charges likewise", "about_those_places": "The cell is periodic, and some of these atoms lie nearer to each other, or to the defect's middle, by their images in the next cell than by these places."}, "curves_in_HSE06": {"columns": "x | Q in u½Å | the cell's energy in eV above its own minimum, of Hg_Ge(0) | of Hg_Ge(-1). Brackets mark a point that the curve leaves out, as one charge's electrons are changing their state there or before it, and a dash one that wasn't obtained.", "points": ["-2.24 | -2.29 | 2.616 | –", "-1.67 | -1.70 | 1.410 | –", "-1.10 | -1.13 | 0.606 | –", "-0.54 | -0.55 | 0.142 | (1.110)", "0.00 | 0.00 | 0.000 | 0.535", "0.25 | 0.26 | 0.030 | 0.302", "0.50 | 0.51 | 0.121 | 0.135", "0.75 | 0.77 | 0.272 | 0.034", "1.00 | 1.02 | 0.482 | 0.000", "1.51 | 1.54 | 1.097 | 0.143", "2.04 | 2.09 | 2.007 | 0.605", "2.58 | 2.64 | (2.972) | 1.407", "3.13 | 3.20 | – | 2.610"]}, "host_crystal": {"primitive_cell_Å": ["0.0000 0.0000 2.8701", "4.4116 0.0000 0.0000", "0.0000 4.4116 0.0000"], "supercell_matrix": [[3, 0, 2], [-3, 2, 0], [-3, 0, 2]], "nearest_image_Å": 12.3, "means_over_directions_in_r²SCAN": {"optical_permittivity": 4.02, "static_permittivity": 13.1, "mean_longitudinal_optical_phonon_meV": 91}, "masses_of_one_band_and_valley_in_HSE06": {"electron": {"density_of_states": 0.27, "harmonic_mean": 0.27}, "hole": {"density_of_states": 1.3, "harmonic_mean": 1.3}}}, "run_times": ["HSE06 relaxation and search for lower electronic states in our DFT code, 3 runs (144 atoms): 22 to 29 s each on one H100.", "HSE06 in our DFT code: both charges' relaxations, the points of both curves, and the searches for lower electronic states (144 atoms): 154 s on one H100.", "HSE06 relaxation of the perfect supercell, and band edges in the primitive cell, in our DFT code (144 atoms): 15 s on one H100.", "HSE06 electron–phonon couplings with the band edges in our DFT code (144 atoms): 128 s on one H100.", "DD-r²SCAN in our DFT code: both charges' relaxations, the points of both curves, and the searches for lower electronic states (144 atoms): 281 s on one H100.", "DD-r²SCAN relaxation of the perfect supercell, and band edges in the primitive cell, in our DFT code (144 atoms): 16 s on one H100.", "HISS in our DFT code: both charges' relaxations, the points of both curves, and the searches for lower electronic states (144 atoms): 247 s on one H100.", "HISS relaxation of the perfect supercell, and band edges in the primitive cell, in our DFT code (144 atoms): 26 s on one H100.", "r²SCAN in our DFT code: both charges' relaxations, the points of both curves, and the searches for lower electronic states (144 atoms): 690 s on 32 vCPUs (AMD EPYC 9755).", "r²SCAN relaxation of the perfect supercell, and band edges in the primitive cell, in our DFT code (144 atoms): 33 s on 32 vCPUs (Intel Xeon)."]}